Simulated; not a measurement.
{"formula": "CdS2", "space_group": "Pa-3", "property": "point defect", "of": {"defect": "F on S's site"}, "method": {"name": "DD-RSH-CAM supercell at one k-point, with the atoms held where r²SCAN left them after a search in PBEsol, and corrected for its size", "program": "VASP 6.6.1, with our DFT code for the band gap and the permittivities, and pydefect 0.10.1 for the correction", "known_error": "Seventeen donors' levels were 0.19 eV from measured ones on average, but the six deeper than 0.1 eV were 0.4 off and the worst 1.7."}, "notes": ["Charges from +1 to −1 were calculated, in a supercell of 48 atoms whose images lie 11.0 Å apart. There, at one mean-value k-point, away from Γ, VASP relaxed nine defect structures with PBEsol, and then, with r²SCAN, the best at each charge that the defect held. A relaxation stops, often at its first step in the second functional, once it is predicted to gain under 4 meV more in the first or 8 meV in the second, and that gain is counted. One that runs out of steps may have up to 50 meV left. The size correction (after Kumagai and Oba) uses a static permittivity of 13.0.", "Only the nearest neighbours are listed, so longer bonds may be left out.", "The remaining notes are on the crystal's structure and ground state.", "The gap in r²SCAN is typically 20 to 30% too narrow, by our tests."], "caution": "Some of these results are doubtful; see the notes after them.", "values": {"host_band_gap_eV": 2.57, "stable_charges": null, "transition_levels": [{"charges": "0/-1", "above_valence_band_eV": null, "below_conduction_band_eV": null}]}, "structure": {"cell": {"a": 6.346}, "sites": [["Cd", "4a", 0, 0, 0], ["S", "8c", 0.4054, 0.4054, 0.4054]], "relaxed_in": "r²SCAN", "starting_structure": "a calculated one from the Materials Project"}, "ground_state": {"method": "r²SCAN", "program": "our DFT code", "energy_above_hull_meV_per_atom": 51, "magnetic_order": "none"}, "notes_on_the_results": {"notes": ["VASP then ran DD-RSH-CAM on two of the defect's structures and on the perfect cell, with the atoms held. Those are the states that were stable in r²SCAN or might become so, and the hybrid hasn't tested any other charge. The valence-band top is the perfect cell's highest level, moved by r²SCAN's step from its k-point to the true top, and the gap of 2.6 eV is DD-RSH-CAM's by our DFT code. DD-RSH-CAM's share of exact exchange falls from 100% at short range to 15% at long range, which is the inverse of the crystal's electronic permittivity, and is half way between at 0.4 Å.", "As the Fermi level rises through the gap, the defect's charge seems to go from 0 to −1. (0/−1) isn't settled, and came out shallow: no deeper state of its hole was found, and a hydrogen-like model with a calculated band mass of 0.75 free-electron masses binds it by roughly 0.061 eV. No positive state was found to be stable in the gap.", "Counting from the valence-band top, the study from r²SCAN's energies, in HSE06's gap of 2.2 eV, has (0/−1) shallow, about 0.061 eV from the valence-band top by a hydrogen-like model. Not all of that study's levels are settled.", "At a charge of −1, it has 3 Cd at 2.38 Å, where S had 1 S at 2.08 Å (of which 1 S is now 2.94 Å away), and lies 0.9 Å off the site.", "In DD-RSH-CAM some of the charge is in a band at a charge of 0, so that state is left out.", "These further numbers aren't settled. A state at a charge of 0 isn't counted, since some of the charge is in a band. If it is counted, then by DD-RSH-CAM's own states, at 0 and −1, (0/−1) lies 0.32 eV above the valence-band top. The energy of so spread a hole depends on the cell. At its one k-point, the perfect crystal's highest filled level lies 0.04 eV below the valence-band top, and the hole gains up to 0.27 eV by exchange with itself.", "The study in r²SCAN has this doubt. By a count of its electrons it could be a donor, but no run at a positive charge gave a state that is counted. r²SCAN's valence band lies above HSE06's, and may cover a donor level. So any level near that band may be wrong, and a positive charge may be stable."]}, "run_times": {"this_property": ["Our DFT code, r²SCAN DFPT permittivity and Born charges with their ground state (12 atoms, 54 k-points, further k-points of its own for the field's response): 13 s on 16 vCPUs (AMD EPYC).", "Our DFT code, RPA@r²SCAN dielectric matrix at one q-point with its ground state (12 atoms, 4 k-points, 1,066 empty bands, 150 eV screening cutoff): 35 s on 16 vCPUs (Intel Xeon).", "Our DFT code, DD-RSH-CAM single point (12 atoms, 54 k-points): 24 s on 16 vCPUs (AMD EPYC).", "Our DFT code, DD-RSH-CAM's screened stand-in single point with band energies (12 atoms, 54 k-points, bands at 2 k-points): 37 s on 16 vCPUs (AMD EPYC).", "Our DFT code, r²SCAN single point (12 atoms, 54 k-points): 6 s on 4 vCPUs (Intel Xeon).", "Our DFT code, HSE06 single point with band energies (12 atoms, 54 k-points, bands at 2 k-points): 40 s on 16 vCPUs (AMD EPYC).", "Our DFT code, r²SCAN single point with band energies (12 atoms, 5×5×5 k-mesh, bands at 4 k-points): 6 s on 4 vCPUs (AMD EPYC).", "Our DFT code, r²SCAN DFPT Γ-point phonons, permittivity and Born charges with their ground state (12 atoms, 54 k-points, further k-points of its own for the field's response): 17 s on 16 vCPUs (AMD EPYC).", "pydefect, finite-size charge corrections, 9 runs: 2 to 3 s each on 4 vCPUs (AMD EPYC), summing to 25 s.", "Its runs, timed or not, include those on the perfect crystal, and the semilocal search for the defect's structures."]}}